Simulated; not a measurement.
{"material": "amorphous Ga₂O₃ on SiGe₃", "family": "amorphous insulators on silicon, germanium and other cubic channels", "design": {"channel": "SiGe3", "host": "Ga", "guest": null, "share": 0.3, "nitrogen": 0}, "what": "one periodic stack of amorphous Ga₂O₃ and SiGe₃(001), with two interfaces", "formula": "Ga58Ge64O103Si24", "method": "A stack is periodic, with two abrupt interfaces on SiGe₃(001), and has no native oxide, interlayer, hydrogen or fixed charge. The insulator has just enough extra anions to take the electrons of the faces' cut bonds. The channel is an unstrained, ordered cell of eight atoms, and not a random alloy. The insulator was melted and quenched between the faces by the learned potential PET-MAD, with every mass set to 25 u, under restraints that keep the channel whole, its back bonds free of anions, the anions apart and the film unpolarised. Then r²SCAN relaxed it for up to about eight steps at one k-point, with the channel's inner planes held, and lined up the two sides by the potentials at their atoms. The insulator's edges are medians over 6 cells of the glass alone, which PET-MAD quenched and r²SCAN relaxed. They are from PBE0 with 1/ε∞ of exact exchange, in one snapshot of PET-MAD's zero-point and 300 K vibrations. The channel's edges are HSE06's at r²SCAN's lattice, with the valence edge raised as spin–orbit coupling raises r²SCAN's. The code is our DFT code, but for the channel's lattice and spin–orbit shift and the glass's ε∞, which are VASP's.", "check_against_measurements": {"summary": "This method failed its check, against internal photoemission from one group on 12 channels and photoemission from seven groups on silicon. Between channels, a change in the insulator's conduction edge over the channel's valence edge was 0.68 eV off (root mean square), where 0.5 was allowed and predicting no change gives 0.70. A change of insulator was 0.69 eV off for electrons, against 0.64, and 0.87 for holes, against 0.92. Without silica, both were about twice as far off as predicting no change. Against internal photoemission, the conduction edges of insulators other than silica lay 0.5 eV too low on silicon, on average, and 0.5 eV too high on germanium. Barriers for holes were 0.7 eV too high on average, and Al₂O₃'s and HfO₂'s on silicon 0.9 to 2.3 eV too high. Nine of the alloy channels weren't compared, SiGe among them. The channel's gap, which the barrier for electrons subtracts, is unchecked, as are the density, the permittivity and the bonds.", "properties": {}}, "caveats": ["The potential feels no long-range field, and it sets where the ions near the interface end up, and so the interface's dipole. Melting eight pairs again in r²SCAN moved their mean barriers by up to 0.7 eV, and the standard errors leave that out.", "A stack has a gap if r²SCAN gives it over 0.3 eV at its one k-point. The others are averaged in, and the mean is unsound if they are the majority.", "By our own rule, a cell is partly crystallised if its cations' strongest Bragg peak is over half a perfect crystal's. Glassy ones have 0.15 to 0.4 of it, and some lie between.", "The hybrid's gaps of these glasses can miss those of real films by about 2 eV either way. Silica's is 9.9 eV against a measured 8.9 (Afanas'ev and Stesmans, 2000)."], "this_stack": {"electron_barrier_ev": -0.276, "hole_barrier_ev": 4.145, "r2scan_gap_at_one_k_point_ev": 0.21}, "mean_of_all_stacks": {"electron_barrier_ev": -0.103, "hole_barrier_ev": 3.971, "percent_with_a_gap": 50.0}, "partly_crystallised": false, "strongest_bragg_peak_of_the_cations": 0.173, "mean_atom_of_the_channel_faces": {"bonds_to_insulator_anions": 2.125, "bonds_to_insulator_cations": 0.0, "bonds_along_the_face": 0.0, "share_with_under_four_bonds": 0.0}, "largest_force_left_ev_angstrom": 0.095, "quench_ps": 15.0, "structure_from_learned_potential": {"lattice_angstrom": [[11.229, 0.0, 0.0], [0.0, 11.229, 0.0], [0.0, 0.0, 31.626]], "sites_fractional": [["Ge", 0.9853, 0.9972, 0.4446], ["Ge", 0.3132, 0.2641, 0.4468], ["Ge", 0.9959, 0.4666, 0.4389], ["Ge", 0.2834, 0.7558, 0.445], ["Ge", 0.4862, 0.972, 0.4381], ["Ge", 0.7816, 0.2583, 0.4386], ["Ge", 0.5206, 0.4929, 0.4537], ["Ge", 0.7542, 0.7179, 0.4487], ["Ge", 0.3803, 0.1149, 0.3948], ["Ge", 0.3902, 0.6113, 0.4018], ["Ge", 0.8773, 0.1155, 0.3935], ["Ge", 0.8829, 0.6115, 0.3977], ["Si", 0.1479, 0.3613, 0.4017], ["Si", 0.1254, 0.8681, 0.4045], ["Si", 0.6326, 0.3757, 0.4015], ["Si", 0.642, 0.8661, 0.4021], ["Si", 0.2405, 0.9947, 0.3566], ["Si", 0.253, 0.4985, 0.3575], ["Si", 0.7454, 0.9951, 0.3548], ["Si", 0.7469, 0.4976, 0.3554], ["Ge", 0.0096, 0.2506, 0.3559], ["Ge", 0.0032, 0.7513, 0.3569], ["Ge", 0.5056, 0.2538, 0.3559], ["Ge", 0.5069, 0.7486, 0.3575], ["Ge", 0.1264, 0.1236, 0.3107], ["Ge", 0.3736, 0.3764, 0.3107], ["Ge", 0.1264, 0.6236, 0.3107], ["Ge", 0.3736, 0.8764, 0.3107], ["Ge", 0.6264, 0.1236, 0.3107], ["Ge", 0.8736, 0.3764, 0.3107], ["Ge", 0.6264, 0.6236, 0.3107], ["Ge", 0.8736, 0.8764, 0.3107], ["Ge", 0.0014, 0.9986, 0.2653], ["Ge", 0.2486, 0.2514, 0.2653], ["Ge", 0.0014, 0.4986, 0.2653], ["Ge", 0.2486, 0.7514, 0.2653], ["Ge", 0.5014, 0.9986, 0.2653], ["Ge", 0.7486, 0.2514, 0.2653], ["Ge", 0.5014, 0.4986, 0.2653], ["Ge", 0.7486, 0.7514, 0.2653], ["Ge", 0.3736, 0.1236, 0.2209], ["Ge", 0.3736, 0.6236, 0.2209], ["Ge", 0.8736, 0.1236, 0.2209], ["Ge", 0.8736, 0.6236, 0.2209], ["Si", 0.1264, 0.3764, 0.2209], ["Si", 0.1264, 0.8764, 0.2209], ["Si", 0.6264, 0.3764, 0.2209], ["Si", 0.6264, 0.8764, 0.2209], ["Si", 0.2486, 0.9986, 0.1775], ["Si", 0.2486, 0.4986, 0.1775], ["Si", 0.7486, 0.9986, 0.1775], ["Si", 0.7486, 0.4986, 0.1775], ["Ge", 0.0014, 0.2514, 0.1775], ["Ge", 0.0014, 0.7514, 0.1775], ["Ge", 0.5014, 0.2514, 0.1775], ["Ge", 0.5014, 0.7514, 0.1775], ["Ge", 0.1264, 0.1236, 0.1331], ["Ge", 0.3736, 0.3764, 0.1331], ["Ge", 0.1264, 0.6236, 0.1331], ["Ge", 0.3736, 0.8764, 0.1331], ["Ge", 0.6264, 0.1236, 0.1331], ["Ge", 0.8736, 0.3764, 0.1331], ["Ge", 0.6264, 0.6236, 0.1331], ["Ge", 0.8736, 0.8764, 0.1331], ["Ge", 0.9964, 0.0021, 0.0861], ["Ge", 0.2586, 0.2489, 0.0867], ["Ge", 0.0026, 0.5001, 0.0863], ["Ge", 0.2513, 0.7559, 0.0871], ["Ge", 0.5021, 0.9954, 0.0855], ["Ge", 0.7499, 0.254, 0.0872], ["Ge", 0.4985, 0.4988, 0.0876], ["Ge", 0.7568, 0.7479, 0.0863], ["Ge", 0.3747, 0.1188, 0.0376], ["Ge", 0.3843, 0.6348, 0.0436], ["Ge", 0.8811, 0.1408, 0.0409], ["Ge", 0.8785, 0.6208, 0.0374], ["Si", 0.1507, 0.3937, 0.0465], ["Si", 0.1298, 0.8855, 0.0432], ["Si", 0.6242, 0.3765, 0.0435], ["Si", 0.6405, 0.8786, 0.0447], ["Si", 0.2168, 0.029, 0.9964], ["Si", 0.2499, 0.5315, 0.9994], ["Si", 0.7702, 0.0621, 0.9834], ["Si", 0.7214, 0.5136, 0.9992], ["Ge", 0.0371, 0.2617, 0.0047], ["Ge", 0.041, 0.7365, 0.9966], ["Ge", 0.5354, 0.2229, 0.9957], ["Ge", 0.5373, 0.7383, 0.0008], ["Ga", 0.4098, 0.3625, 0.6322], ["Ga", 0.4628, 0.1761, 0.7844], ["Ga", 0.952, 0.0199, 0.8344], ["Ga", 0.1986, 0.4373, 0.6892], ["Ga", 0.0298, 0.7521, 0.7961], ["O", 0.2986, 0.1919, 0.5001], ["O", 0.112, 0.1257, 0.6385], ["O", 0.7869, 0.0485, 0.8459], ["O", 0.1525, 0.6279, 0.9813], ["Ga", 0.5664, 0.5926, 0.617], ["O", 0.5508, 0.8316, 0.7341], ["O", 0.961, 0.422, 0.7407], ["O", 0.1234, 0.9861, 0.5413], ["Ga", 0.1537, 0.1166, 0.5091], ["Ga", 0.059, 0.5592, 0.869], ["O", 0.9291, 0.5934, 0.9031], ["O", 0.0823, 0.1167, 0.4589], ["O", 0.5532, 0.2508, 0.5373], ["Ga", 0.9504, 0.2956, 0.839], ["Ga", 0.3337, 0.5119, 0.9055], ["O", 0.0318, 0.8088, 0.9428], ["O", 0.8625, 0.8428, 0.5777], ["Ga", 0.7484, 0.091, 0.682], ["O", 0.3374, 0.2912, 0.5861], ["O", 0.4738, 0.7992, 0.9555], ["Ga", 0.0573, 0.0786, 0.5855], ["O", 0.2234, 0.0491, 0.8291], ["Ga", 0.7488, 0.696, 0.7824], ["O", 0.0079, 0.4535, 0.8273], ["Ga", 0.7129, 0.2382, 0.9126], ["O", 0.3386, 0.7265, 0.6936], ["Ga", 0.6707, 0.9239, 0.8531], ["Ga", 0.8971, 0.903, 0.9254], ["O", 0.4271, 0.666, 0.6039], ["Ga", 0.5665, 0.5699, 0.8489], ["O", 0.1878, 0.2697, 0.7031], ["O", 0.821, 0.6736, 0.7315], ["O", 0.8818, 0.3699, 0.4557], ["O", 0.4654, 0.4529, 0.8735], ["O", 0.8251, 0.5426, 0.6652], ["Ga", 0.8235, 0.4671, 0.9098], ["Ga", 0.8098, 0.1945, 0.603], ["Ga", 0.1491, 0.8308, 0.5724], ["Ga", 0.0976, 0.4607, 0.7767], ["O", 0.5438, 0.4282, 0.6105], ["O", 0.3375, 0.6648, 0.8878], ["Ga", 0.7467, 0.6848, 0.678], ["O", 0.9033, 0.1039, 0.5657], ["Ga", 0.4414, 0.8231, 0.5772], ["O", 0.8019, 0.0137, 0.7345], ["O", 0.2946, 0.8638, 0.5902], ["Ga", 0.0334, 0.2512, 0.6631], ["O", 0.6147, 0.6453, 0.4589], ["Ga", 0.2749, 0.7366, 0.8372], ["O", 0.3247, 0.489, 0.6558], ["Ga", 0.1473, 0.5999, 0.5179], ["O", 0.5442, 0.7865, 0.5363], ["Ga", 0.8421, 0.9679, 0.5395], ["O", 0.0289, 0.3427, 0.9563], ["Ga", 0.9025, 0.8975, 0.6374], ["O", 0.9618, 0.9027, 0.7924], ["Ga", 0.5065, 0.7684, 0.7916], ["Ga", 0.0803, 0.5475, 0.6146], ["O", 0.3664, 0.6684, 0.7934], ["O", 0.0586, 0.7294, 0.5387], ["O", 0.5668, 0.4966, 0.512], ["O", 0.298, 0.2744, 0.8969], ["Ga", 0.2599, 0.6724, 0.7453], ["O", 0.5266, 0.8828, 0.6288], ["O", 0.899, 0.3068, 0.6349], ["O", 0.1759, 0.3035, 0.7924], ["O", 0.676, 0.8494, 0.7985], ["O", 0.5319, 0.3004, 0.7595], ["O", 0.4044, 0.3791, 0.4655], ["O", 0.5398, 0.7343, 0.8559], ["Ga", 0.7079, 0.1784, 0.8186], ["Ga", 0.1402, 0.97, 0.6639], ["O", 0.762, 0.1852, 0.4866], ["Ga", 0.1529, 0.9002, 0.9114], ["Ga", 0.2541, 0.9722, 0.7745], ["O", 0.789, 0.6977, 0.5066], ["O", 0.9704, 0.1978, 0.7175], ["Ga", 0.1466, 0.3228, 0.9181], ["O", 0.5924, 0.0671, 0.7052], ["Ga", 0.6342, 0.1232, 0.512], ["O", 0.6313, 0.0912, 0.9939], ["O", 0.7803, 0.8353, 0.8895], ["O", 0.623, 0.2429, 0.8634], ["O", 0.8417, 0.3232, 0.8847], ["O", 0.5981, 0.0769, 0.7937], ["O", 0.0109, 0.9652, 0.8866], ["Ga", 0.3023, 0.6564, 0.6408], ["O", 0.122, 0.0375, 0.7444], ["O", 0.1224, 0.3772, 0.6314], ["O", 0.1737, 0.4979, 0.5631], ["O", 0.4348, 0.25, 0.6744], ["O", 0.8944, 0.936, 0.4853], ["O", 0.3734, 0.8796, 0.4598], ["O", 0.5546, 0.2613, 0.9383], ["O", 0.8721, 0.0615, 0.6463], ["Ga", 0.9626, 0.9743, 0.7375], ["O", 0.1307, 0.1414, 0.9846], ["O", 0.6647, 0.1423, 0.6278], ["O", 0.5228, 0.9551, 0.8791], ["O", 0.1123, 0.7006, 0.8458], ["Ga", 0.8161, 0.6847, 0.8725], ["O", 0.7647, 0.4265, 0.9605], ["O", 0.161, 0.6891, 0.6163], ["O", 0.5187, 0.0749, 0.4773], ["O", 0.344, 0.1098, 0.7526], ["O", 0.8066, 0.2923, 0.7969], ["Ga", 0.8508, 0.2957, 0.7404], ["O", 0.2916, 0.9972, 0.6788], ["Ga", 0.6139, 0.3944, 0.5561], ["O", 0.0767, 0.5516, 0.6766], ["O", 0.2344, 0.503, 0.7431], ["O", 0.7602, 0.3475, 0.5763], ["Ga", 0.1011, 0.1968, 0.7563], ["O", 0.0797, 0.2403, 0.8735], ["O", 0.2668, 0.6827, 0.4938], ["Ga", 0.4056, 0.1843, 0.547], ["Ga", 0.3835, 0.0019, 0.849], ["Ga", 0.5717, 0.2359, 0.7091], ["Ga", 0.9474, 0.5691, 0.7127], ["O", 0.1069, 0.2181, 0.5532], ["Ga", 0.3132, 0.1497, 0.6958], ["Ga", 0.8997, 0.6982, 0.5522], ["O", 0.6883, 0.5882, 0.5786], ["Ga", 0.6274, 0.6545, 0.5249], ["O", 0.0121, 0.893, 0.6904], ["O", 0.636, 0.6202, 0.9812], ["Ga", 0.1824, 0.3407, 0.5774], ["O", 0.6088, 0.6152, 0.7925], ["O", 0.0601, 0.9163, 0.614], ["O", 0.29, 0.872, 0.8764], ["O", 0.035, 0.5313, 0.4862], ["O", 0.7997, 0.1251, 0.938], ["O", 0.4036, 0.9092, 0.8002], ["Ga", 0.4666, 0.2825, 0.8852], ["O", 0.1931, 0.8104, 0.7766], ["O", 0.3251, 0.4683, 0.9614], ["O", 0.7111, 0.5587, 0.878], ["O", 0.4485, 0.0457, 0.5703], ["O", 0.1753, 0.4751, 0.894], ["Ga", 0.8303, 0.4562, 0.6138], ["O", 0.5859, 0.6573, 0.6705], ["O", 0.6859, 0.0139, 0.5512], ["O", 0.2462, 0.9676, 0.9514], ["O", 0.9342, 0.5627, 0.5867], ["Ga", 0.4485, 0.7961, 0.9004], ["Ga", 0.2213, 0.2131, 0.8428], ["Ga", 0.6444, 0.9665, 0.7505], ["O", 0.9883, 0.1564, 0.8055], ["Ga", 0.4949, 0.8027, 0.6798], ["O", 0.0563, 0.6292, 0.7587], ["O", 0.7345, 0.2594, 0.7015], ["O", 0.4055, 0.1771, 0.8395], ["Ga", 0.5828, 0.0218, 0.6014], ["O", 0.8201, 0.9275, 0.975], ["O", 0.7721, 0.8326, 0.6609], ["O", 0.8758, 0.687, 0.8189]]}, "structure_after_r2scan": {"lattice_angstrom": [[11.229, 0.0, 0.0], [0.0, 11.229, 0.0], [0.0, 0.0, 31.626]], "sites_fractional": [["Ge", 0.9763, 0.9928, 0.4432], ["Ge", 0.3025, 0.2665, 0.4446], ["Ge", 0.987, 0.4705, 0.4396], ["Ge", 0.2744, 0.7597, 0.4437], ["Ge", 0.4766, 0.9754, 0.4392], ["Ge", 0.7796, 0.2609, 0.4387], ["Ge", 0.5107, 0.4929, 0.4521], ["Ge", 0.7419, 0.7181, 0.4481], ["Ge", 0.3757, 0.1165, 0.3946], ["Ge", 0.3842, 0.6154, 0.402], ["Ge", 0.8721, 0.1173, 0.3934], ["Ge", 0.8742, 0.6119, 0.398], ["Si", 0.1413, 0.3678, 0.4026], ["Si", 0.1181, 0.8662, 0.4041], ["Si", 0.6306, 0.3766, 0.4026], ["Si", 0.6362, 0.8715, 0.4039], ["Si", 0.238, 0.9936, 0.3562], ["Si", 0.2518, 0.4989, 0.3569], ["Si", 0.7433, 0.9943, 0.3544], ["Si", 0.7441, 0.4957, 0.3548], ["Ge", 0.0088, 0.2507, 0.356], ["Ge", 0.9991, 0.7487, 0.3563], ["Ge", 0.505, 0.2538, 0.3558], ["Ge", 0.5067, 0.7493, 0.3577], ["Ge", 0.1264, 0.1236, 0.3107], ["Ge", 0.3736, 0.3764, 0.3107], ["Ge", 0.1264, 0.6236, 0.3107], ["Ge", 0.3736, 0.8764, 0.3107], ["Ge", 0.6264, 0.1236, 0.3107], ["Ge", 0.8736, 0.3764, 0.3107], ["Ge", 0.6264, 0.6236, 0.3107], ["Ge", 0.8736, 0.8764, 0.3107], ["Ge", 0.0014, 0.9986, 0.2653], ["Ge", 0.2486, 0.2514, 0.2653], ["Ge", 0.0014, 0.4986, 0.2653], ["Ge", 0.2486, 0.7514, 0.2653], ["Ge", 0.5014, 0.9986, 0.2653], ["Ge", 0.7486, 0.2514, 0.2653], ["Ge", 0.5014, 0.4986, 0.2653], ["Ge", 0.7486, 0.7514, 0.2653], ["Ge", 0.3736, 0.1236, 0.2209], ["Ge", 0.3736, 0.6236, 0.2209], ["Ge", 0.8736, 0.1236, 0.2209], ["Ge", 0.8736, 0.6236, 0.2209], ["Si", 0.1264, 0.3764, 0.2209], ["Si", 0.1264, 0.8764, 0.2209], ["Si", 0.6264, 0.3764, 0.2209], ["Si", 0.6264, 0.8764, 0.2209], ["Si", 0.2486, 0.9986, 0.1775], ["Si", 0.2486, 0.4986, 0.1775], ["Si", 0.7486, 0.9986, 0.1775], ["Si", 0.7486, 0.4986, 0.1775], ["Ge", 0.0014, 0.2514, 0.1775], ["Ge", 0.0014, 0.7514, 0.1775], ["Ge", 0.5014, 0.2514, 0.1775], ["Ge", 0.5014, 0.7514, 0.1775], ["Ge", 0.1264, 0.1236, 0.1331], ["Ge", 0.3736, 0.3764, 0.1331], ["Ge", 0.1264, 0.6236, 0.1331], ["Ge", 0.3736, 0.8764, 0.1331], ["Ge", 0.6264, 0.1236, 0.1331], ["Ge", 0.8736, 0.3764, 0.1331], ["Ge", 0.6264, 0.6236, 0.1331], ["Ge", 0.8736, 0.8764, 0.1331], ["Ge", 0.9929, 0.0052, 0.0862], ["Ge", 0.2538, 0.2516, 0.0873], ["Ge", 0.9983, 0.5039, 0.0867], ["Ge", 0.2486, 0.7569, 0.0874], ["Ge", 0.5009, 0.9973, 0.0855], ["Ge", 0.7471, 0.2553, 0.0873], ["Ge", 0.494, 0.503, 0.088], ["Ge", 0.7511, 0.7532, 0.0861], ["Ge", 0.3687, 0.1222, 0.0384], ["Ge", 0.3794, 0.6379, 0.0425], ["Ge", 0.8715, 0.1385, 0.0396], ["Ge", 0.8724, 0.6248, 0.0373], ["Si", 0.1416, 0.3931, 0.0469], ["Si", 0.1259, 0.8866, 0.0433], ["Si", 0.6201, 0.3814, 0.0447], ["Si", 0.647, 0.895, 0.0427], ["Si", 0.2125, 0.0301, 0.9972], ["Si", 0.2389, 0.5322, 0.0014], ["Si", 0.7473, 0.05, 0.9873], ["Si", 0.7134, 0.5203, 0.0002], ["Ge", 0.0289, 0.26, 0.0053], ["Ge", 0.0332, 0.7413, 0.9966], ["Ge", 0.5227, 0.2346, 0.9974], ["Ge", 0.5339, 0.75, 0.003], ["Ga", 0.3798, 0.3684, 0.6287], ["Ga", 0.4403, 0.1893, 0.7815], ["Ga", 0.9351, 0.0291, 0.834], ["Ga", 0.1881, 0.4522, 0.6913], ["Ga", 0.0136, 0.7616, 0.7929], ["O", 0.2829, 0.1959, 0.4988], ["O", 0.0869, 0.1377, 0.639], ["O", 0.769, 0.0566, 0.8453], ["O", 0.1425, 0.629, 0.9825], ["Ga", 0.5447, 0.5915, 0.6173], ["O", 0.5324, 0.8392, 0.7337], ["O", 0.9259, 0.4342, 0.744], ["O", 0.1282, 0.9967, 0.5457], ["Ga", 0.1395, 0.1194, 0.5077], ["Ga", 0.0432, 0.566, 0.869], ["O", 0.9106, 0.5985, 0.9016], ["O", 0.0732, 0.1119, 0.4575], ["O", 0.5355, 0.245, 0.5393], ["Ga", 0.9296, 0.3041, 0.839], ["Ga", 0.3178, 0.5199, 0.9079], ["O", 0.0234, 0.815, 0.9417], ["O", 0.8485, 0.848, 0.577], ["Ga", 0.7249, 0.0994, 0.681], ["O", 0.3175, 0.2884, 0.5826], ["O", 0.4787, 0.8125, 0.9556], ["Ga", 0.0415, 0.0918, 0.5849], ["O", 0.2051, 0.0584, 0.8265], ["Ga", 0.7279, 0.7071, 0.7815], ["O", 0.9874, 0.4621, 0.8279], ["Ga", 0.6952, 0.2348, 0.9154], ["O", 0.3224, 0.7359, 0.691], ["Ga", 0.6554, 0.9327, 0.854], ["Ga", 0.8854, 0.9121, 0.9243], ["O", 0.4111, 0.6662, 0.6014], ["Ga", 0.5465, 0.5806, 0.849], ["O", 0.1672, 0.285, 0.7015], ["O", 0.7926, 0.6808, 0.7301], ["O", 0.8837, 0.3648, 0.4589], ["O", 0.4461, 0.4628, 0.8737], ["O", 0.8041, 0.5544, 0.6628], ["Ga", 0.8012, 0.4729, 0.9083], ["Ga", 0.7905, 0.2037, 0.6022], ["Ga", 0.1282, 0.8418, 0.5742], ["Ga", 0.0679, 0.4769, 0.7756], ["O", 0.5205, 0.4282, 0.6098], ["O", 0.3175, 0.6762, 0.8941], ["Ga", 0.7248, 0.6946, 0.6761], ["O", 0.886, 0.1085, 0.5661], ["Ga", 0.4276, 0.8312, 0.5771], ["O", 0.7789, 0.0248, 0.7346], ["O", 0.2758, 0.8393, 0.5972], ["Ga", 0.0136, 0.2723, 0.6605], ["O", 0.6012, 0.6493, 0.46], ["Ga", 0.2622, 0.7357, 0.8424], ["O", 0.3027, 0.4966, 0.6536], ["Ga", 0.135, 0.6109, 0.5161], ["O", 0.5333, 0.7891, 0.5378], ["Ga", 0.8256, 0.9734, 0.5386], ["O", 0.0203, 0.341, 0.9566], ["Ga", 0.8798, 0.9068, 0.6359], ["O", 0.9444, 0.9121, 0.7921], ["Ga", 0.4866, 0.7813, 0.7919], ["Ga", 0.0624, 0.5422, 0.6134], ["O", 0.3434, 0.6849, 0.7944], ["O", 0.0478, 0.7404, 0.5386], ["O", 0.5525, 0.498, 0.5124], ["O", 0.2824, 0.2764, 0.8966], ["Ga", 0.2476, 0.6899, 0.7435], ["O", 0.509, 0.8881, 0.629], ["O", 0.8741, 0.32, 0.6341], ["O", 0.1515, 0.3164, 0.7902], ["O", 0.6531, 0.8607, 0.7991], ["O", 0.5026, 0.3134, 0.7547], ["O", 0.401, 0.3744, 0.4646], ["O", 0.5107, 0.7429, 0.8561], ["Ga", 0.6866, 0.1857, 0.8195], ["Ga", 0.1113, 0.9841, 0.6655], ["O", 0.7513, 0.1843, 0.486], ["Ga", 0.14, 0.9103, 0.9121], ["Ga", 0.2325, 0.9823, 0.7708], ["O", 0.775, 0.6997, 0.507], ["O", 0.9481, 0.2164, 0.7156], ["Ga", 0.1341, 0.328, 0.9175], ["O", 0.5689, 0.075, 0.7041], ["Ga", 0.6216, 0.1279, 0.5104], ["O", 0.6105, 0.1014, 0.9926], ["O", 0.7658, 0.8436, 0.8881], ["O", 0.6037, 0.2421, 0.8658], ["O", 0.8212, 0.3259, 0.8853], ["O", 0.5764, 0.0918, 0.7918], ["O", 0.9983, 0.9731, 0.8852], ["Ga", 0.2781, 0.6868, 0.6341], ["O", 0.0961, 0.0518, 0.7431], ["O", 0.1031, 0.378, 0.6237], ["O", 0.1634, 0.5079, 0.5606], ["O", 0.41, 0.2544, 0.6706], ["O", 0.8895, 0.9375, 0.4868], ["O", 0.3624, 0.8834, 0.4598], ["O", 0.5382, 0.2745, 0.9395], ["O", 0.8484, 0.0695, 0.6458], ["Ga", 0.9384, 0.9831, 0.7375], ["O", 0.122, 0.1388, 0.9856], ["O", 0.6431, 0.1498, 0.6265], ["O", 0.5041, 0.9658, 0.8771], ["O", 0.0992, 0.7026, 0.8417], ["Ga", 0.8002, 0.6922, 0.8713], ["O", 0.7512, 0.4357, 0.9601], ["O", 0.1223, 0.6909, 0.6212], ["O", 0.4968, 0.0723, 0.482], ["O", 0.3208, 0.1213, 0.7503], ["O", 0.7825, 0.2994, 0.7971], ["Ga", 0.824, 0.3046, 0.7401], ["O", 0.2643, 0.0068, 0.6788], ["Ga", 0.5896, 0.3918, 0.5556], ["O", 0.0454, 0.528, 0.6764], ["O", 0.2127, 0.5236, 0.7444], ["O", 0.7386, 0.3512, 0.5744], ["Ga", 0.076, 0.2113, 0.7541], ["O", 0.0637, 0.2512, 0.8719], ["O", 0.2585, 0.6878, 0.4931], ["Ga", 0.3883, 0.1747, 0.5443], ["Ga", 0.3654, 0.012, 0.8459], ["Ga", 0.5461, 0.2447, 0.7054], ["Ga", 0.9183, 0.572, 0.7108], ["O", 0.0843, 0.2253, 0.5489], ["Ga", 0.2878, 0.1608, 0.6936], ["Ga", 0.8891, 0.7042, 0.5505], ["O", 0.673, 0.589, 0.5812], ["Ga", 0.6137, 0.6556, 0.5246], ["O", 0.9851, 0.9023, 0.6904], ["O", 0.6265, 0.6264, 0.9834], ["Ga", 0.1667, 0.3477, 0.5705], ["O", 0.5873, 0.628, 0.7931], ["O", 0.0401, 0.9279, 0.6145], ["O", 0.2747, 0.8814, 0.8752], ["O", 0.016, 0.5491, 0.4858], ["O", 0.7792, 0.118, 0.9402], ["O", 0.3845, 0.9228, 0.7968], ["Ga", 0.4498, 0.2905, 0.8859], ["O", 0.1669, 0.8236, 0.7671], ["O", 0.3079, 0.4662, 0.962], ["O", 0.6916, 0.5688, 0.8772], ["O", 0.4241, 0.0356, 0.5712], ["O", 0.1617, 0.4822, 0.8929], ["Ga", 0.804, 0.4703, 0.6095], ["O", 0.5651, 0.6621, 0.67], ["O", 0.6697, 0.0186, 0.551], ["O", 0.2406, 0.971, 0.9511], ["O", 0.9184, 0.5671, 0.5842], ["Ga", 0.4328, 0.8127, 0.9026], ["Ga", 0.2022, 0.2231, 0.84], ["Ga", 0.6208, 0.9776, 0.75], ["O", 0.9667, 0.1666, 0.8051], ["Ga", 0.4776, 0.8069, 0.6795], ["O", 0.022, 0.6369, 0.7564], ["O", 0.7096, 0.2662, 0.701], ["O", 0.3854, 0.1906, 0.8368], ["Ga", 0.5659, 0.0264, 0.6002], ["O", 0.8084, 0.9211, 0.9734], ["O", 0.7495, 0.8436, 0.6603], ["O", 0.8559, 0.6995, 0.8175]]}, "definitions": "The barrier for holes is the channel's valence edge less the insulator's, and that for electrons is the insulator's conduction edge less the channel's. By our own rule, the glass's valence edge passes over one filled level for every 20 anions, which in oxides usually puts it 0.2 to 0.7 eV under the highest, and with nitrogen can put it further. Its conduction edge passes over up to as many empty levels that are spread over fewer than ten atoms.", "run_times": ["r²SCAN and HSE06 on the channel's crystal in our DFT code (8 atoms): 227 s on 16 vCPUs (AMD EPYC).", "melt, quench and vibrations of the glass with PET-MAD, 6 runs (125 atoms): 2,142 to 2,286 s each on 4 vCPUs (AMD EPYC).", "r²SCAN relaxation of the glass in our DFT code, 6 runs (125 atoms): 135 to 645 s each on 16 vCPUs (AMD EPYC, Intel Xeon).", "levels of the glass in our DFT code, once with HSE06 and twice with dielectric-dependent PBE0, 6 runs (125 atoms): 434 to 827 s each on 16 vCPUs (AMD EPYC).", "melt and quench of the insulator on the channel with PET-MAD, 10 runs (249 atoms): 678 to 1,497 s each on 16 vCPUs (AMD EPYC, Intel Xeon).", "r²SCAN relaxation of the stack in our DFT code, 10 runs (249 atoms): 292 to 657 s each on 16 vCPUs (AMD EPYC, Intel Xeon)."]}